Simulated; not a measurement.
{"material": "Pm-3n V₃Sn(100) on Fd-3m TiW(100) [bcc (100)]", "family": "joints between two conductors", "design": {"substrate": "TiW", "film": "V3Sn", "fit": 1}, "method": "One abrupt interface between two stoichiometric slabs in vacuum, at 0 K, with the film strained to the substrate. Indices are on the axes of each space group's standard setting. Each crystal was relaxed beforehand in r²SCAN+rVV10 in VASP. The learned potential PET-MAD ranked its faces and endings, and with D3 chose the arrangement, and but for magnetic metals and some other magnets set the film's thinning and inner displacements and each slab's far face, which DFT holds as they are. r²SCAN+rVV10 in our DFT code (PAW, 480 eV, dipole correction) relaxed up to 6 Å on each side of the interface, and the same atoms of each slab alone, for up to three pairs of endings. The values are those of the pair with the highest work of separation less the cost of its two cuts, which is the potential's less what the bare slabs gain in DFT.", "check_against_measurements": {"summary": "The works were compared with published values for 30 pairs. The 6 pairs of solid elements, whose values rest on estimated surface energies, were 0.27 J/m² off (root mean square), but the 24 of a metal on a carbide, nitride or boride, mostly measured as liquid drops and then raised by 28% (the median by which the solid metals' calculated surface energies exceed their liquids' measured surface tensions), were 1.3 J/m² too high on average, and their differences hardly beat predicting none (1.15 against 1.26 J/m²). The work functions of 41 faces, nearly all of elements, were 0.31 eV off, and 0.11 eV too low on average. Works between other compounds, and the distance, are unchecked. About a fifth of the library was added after this comparison: most of its magnets, ordered alloys and semimetals, every crystal of over 24 atoms, and those with Pr, Nd or a noble gas.", "properties": {"work of separation": {"bar": "missed, with an error in a change of 1.18 J/m², against a bar of 0.45 and 1.44 for predicting no change", "least_change_taken_as_resolved": "1.45 J/m²"}, "contact potential": {"bar": "missed, with an error in a change of 0.41 eV, against a bar of 0.30 and 0.82 for predicting no change", "least_change_taken_as_resolved": "0.45 eV"}}}, "warnings": ["TiW is a small ordered cell, which stands for a crystal whose mixed atoms are usually disordered.", "Nothing tests how far the two crystals would react in time, or whether this interface could be grown. Other faces, endings or oxygen contents can give very different values."], "substrate": {"formula": "TiW", "space_group": "Fd-3m", "lattice_lengths_A": [6.341, 6.341, 6.341], "face": "(100)", "cells_in_the_ending": 1, "outer_planes_before_relaxing": "TiW, TiW at 1.6 Å", "on_the_relaxed_bare_face": "each element's outermost atom lies at a depth of 0.0 Å for Ti and 0.2 Å for W", "bare_work_function_eV": 3.84}, "film": {"formula": "V3Sn", "space_group": "Pm-3n", "lattice_lengths_A": [4.928, 4.928, 4.928], "face": "(100)", "cells_in_the_ending": 1, "outer_planes_before_relaxing": "V, V₂Sn at 1.2 Å, V at 2.5 Å", "on_the_relaxed_bare_face": "each element's outermost atom lies at a depth of 0.0 Å for V and 0.8 Å for Sn", "note": "The lattice lengths are the unstrained crystal's, and the bare levels the strained film's.", "bare_work_function_eV": 3.74}, "fit": "4 cells of V₃Sn(100) on 5 of TiW(100), with [010] along [01-3], in 100.5 Å² and 160 atoms; the film is strained by +1.7% and +1.7% in the plane and −1.3% along its normal", "values": {"work_of_separation_J_per_m2": 4.14, "shortest_distance_across_A": 2.5, "contact_potential_eV": -0.1}, "standard_errors": {}, "definitions": {"work_of_separation_J_per_m2": "The energy to part the interface into two relaxed slabs, with the film still strained.", "shortest_distance_across_A": "The shortest distance between an atom of the substrate and one of the film.", "contact_potential_eV": "The film's work function less the substrate's, on the bare faces that join."}, "search": ["the learned potential PET-MAD, with D3's dispersion, relaxed 32 placings of 2 pairs of endings, and has a work of separation of 4.81 J/m² for this one", "TiW ends, before relaxing and in one cell of its face, in TiW, TiW at 1.6 Å", "V₃Sn ends, before relaxing and in one cell of its face, in V, V₂Sn at 1.2 Å, V at 2.5 Å", "TiW's indices are on its ordered cell's axes, and its (100) is the (100) face of its parent bcc"], "other_endings": ["in the same DFT with V₃Sn ending in V₂Sn, V at 1.2 Å, V₂Sn at 2.5 Å, which ranks 0.72 J/m² behind: contact potential +0.58 eV and work of separation 3.44 J/m², with a bare work function of 4.42 eV for V₃Sn and V–Ti nearest across (its joined cell's furthest atom, of V, moved 0.62 Å)"], "bonding": "shortest distance across 2.50 Å (V–Ti, the film's atom first); contacts within 1.17 times their covalent radii and 0.7 Å of both atoms' shortest: V–Ti 17.9 per nm² at 2.50–3.01 Å, V–W 17.9 per nm² at 2.51–3.25 Å, Sn–Ti 5.0 per nm² at 2.73–2.99 Å, Sn–W 5.0 per nm² at 2.78–3.03 Å", "structure": {"cell_A": [[4.484, 8.968, 0.0], [-8.968, 4.484, 0.0], [0.0, 0.0, 38.4]], "symbols": "Ti W Ti W Ti W Ti W Ti W Ti W Ti W Ti W Ti W Ti W Ti W Ti W Ti W Ti W Ti W Ti W Ti W Ti W Ti W Ti W Ti W Ti W Ti W Ti W Ti W Ti W Ti W Ti W Ti W Ti W Ti W Ti W Ti W Ti W Ti W Ti W Ti W Ti W Ti W Ti W V V Sn V V V Sn V V V Sn V V V Sn V V V Sn V V V Sn V V V Sn V V V Sn V V V Sn V V V Sn V V V Sn V V V Sn V V V Sn V V V Sn V V V Sn V V V Sn V V V Sn V V V Sn V V V Sn V V V Sn V", "substrate_atoms": 80, "positions_from_the_learned_potential_A": [[-2.24, 4.48, 7.49], [-4.48, 6.73, 7.73], [-2.24, 6.72, 9.07], [-4.48, 4.48, 9.08], [-4.49, 6.73, 10.66], [-2.24, 4.48, 10.69], [-4.48, 4.48, 12.26], [-2.24, 6.73, 12.26], [-2.24, 4.49, 13.83], [-4.48, 6.73, 13.84], [-2.24, 6.73, 15.44], [-4.49, 4.48, 15.41], [-4.53, 6.71, 16.99], [-2.22, 4.49, 16.98], [-4.48, 4.34, 18.58], [-2.24, 6.78, 18.52], [-2.24, 8.97, 7.49], [-4.48, 11.21, 7.73], [-2.24, 11.21, 9.07], [-4.48, 8.97, 9.08], [-4.49, 11.21, 10.66], [-2.24, 8.97, 10.69], [-4.48, 8.97, 12.26], [-2.24, 11.21, 12.26], [-2.25, 8.96, 13.83], [-4.49, 11.21, 13.84], [-2.23, 11.21, 15.4], [-4.48, 8.97, 15.43], [-4.44, 11.24, 16.99], [-2.24, 8.98, 17.02], [-4.48, 8.98, 18.53], [-2.24, 11.21, 18.58], [-6.72, 4.48, 7.49], [-0.0, 2.24, 7.73], [-6.73, 6.72, 9.07], [-4.48, 13.45, 9.08], [-0.0, 2.24, 10.66], [-6.73, 4.48, 10.69], [-0.0, 0.0, 12.26], [-6.73, 6.73, 12.26], [-6.73, 4.49, 13.83], [0.0, 2.25, 13.83], [-6.73, 6.74, 15.4], [0.0, 0.01, 15.41], [0.05, 2.26, 16.99], [-6.72, 4.49, 16.99], [0.01, 0.16, 18.58], [-6.72, 6.74, 18.57], [-6.72, 8.97, 7.49], [-0.0, 6.73, 7.73], [2.24, 6.72, 9.07], [0.0, 4.48, 9.08], [-0.0, 6.73, 10.66], [-6.73, 8.97, 10.69], [0.0, 4.48, 12.26], [2.24, 6.73, 12.26], [2.25, 4.49, 13.83], [0.0, 6.73, 13.84], [2.24, 6.73, 15.44], [0.01, 4.49, 15.42], [0.0, 6.73, 17.03], [2.24, 4.48, 17.02], [0.05, 4.42, 18.63], [2.24, 6.68, 18.53], [2.25, 8.97, 7.49], [-0.0, 11.21, 7.73], [-2.24, 2.24, 9.07], [0.0, 8.97, 9.08], [-0.0, 11.21, 10.66], [2.24, 8.97, 10.69], [-0.0, 8.97, 12.26], [-2.24, 2.24, 12.26], [2.24, 8.97, 13.83], [-0.0, 11.21, 13.83], [-2.24, 2.24, 15.44], [-0.02, 8.97, 15.42], [-0.04, 11.2, 16.99], [2.23, 8.98, 16.98], [-0.03, 9.04, 18.62], [-2.24, 2.25, 18.46], [-3.98, 4.26, 30.41], [-0.42, 11.39, 30.43], [-6.68, 4.49, 30.91], [-5.57, 6.74, 29.44], [-5.59, 3.93, 28.25], [-7.8, 5.04, 28.26], [-3.33, 5.6, 28.18], [-5.58, 6.72, 27.05], [-3.92, 4.45, 25.8], [-0.53, 11.23, 25.8], [-6.71, 4.48, 25.8], [-5.63, 6.75, 24.56], [-5.61, 3.94, 23.27], [-7.8, 5.02, 23.28], [-3.34, 5.61, 23.5], [-5.6, 6.62, 22.15], [-4.01, 4.41, 21.27], [-0.44, 11.09, 20.57], [-6.72, 4.5, 20.52], [-4.54, 6.58, 19.89], [0.5, 2.02, 30.41], [4.06, 9.15, 30.43], [-2.19, 2.25, 30.91], [-1.09, 4.49, 29.44], [-1.11, 1.69, 28.25], [-3.31, 2.79, 28.26], [1.15, 3.36, 28.18], [-1.09, 4.47, 27.05], [0.56, 2.21, 25.8], [3.96, 8.99, 25.8], [-2.22, 2.24, 25.8], [-1.07, 4.45, 24.56], [-1.02, 1.62, 23.52], [-3.43, 2.85, 23.52], [1.13, 3.34, 23.24], [-1.07, 4.61, 22.15], [0.46, 2.38, 20.57], [4.03, 9.05, 21.27], [-2.23, 2.25, 21.22], [-2.1, 4.65, 19.92], [-1.74, 8.75, 30.41], [-2.66, 6.91, 30.43], [-4.44, 8.97, 30.91], [-3.33, 11.22, 29.44], [-3.35, 8.41, 28.25], [-5.56, 9.52, 28.26], [-1.09, 10.09, 28.18], [-3.33, 11.2, 27.05], [-1.68, 8.94, 25.8], [-2.77, 6.75, 25.8], [-4.47, 8.96, 25.8], [-3.3, 11.18, 24.56], [-3.25, 8.37, 23.52], [-5.7, 9.55, 23.53], [-1.1, 10.1, 23.24], [-3.32, 11.32, 22.12], [-1.83, 9.14, 20.6], [-2.66, 6.84, 21.27], [-4.48, 8.98, 21.26], [-4.43, 11.38, 19.88], [2.74, 6.51, 30.41], [1.82, 4.67, 30.43], [0.05, 6.73, 30.91], [1.16, 8.98, 29.44], [1.14, 6.17, 28.25], [-1.07, 7.28, 28.26], [3.39, 7.85, 28.18], [1.15, 8.96, 27.05], [2.81, 6.7, 25.8], [1.71, 4.51, 25.8], [0.02, 6.72, 25.8], [1.1, 9.0, 24.56], [1.11, 6.16, 23.26], [-1.07, 7.28, 23.26], [3.39, 7.83, 23.51], [1.12, 8.86, 22.16], [2.67, 6.62, 21.27], [1.84, 4.33, 20.6], [0.01, 6.74, 20.48], [2.1, 8.82, 19.92]], "relaxed_positions_A": [[-2.24, 4.48, 7.49], [-4.48, 6.73, 7.73], [-2.24, 6.72, 9.07], [-4.48, 4.48, 9.08], [-4.49, 6.73, 10.66], [-2.24, 4.48, 10.69], [-4.48, 4.48, 12.26], [-2.24, 6.73, 12.26], [-2.24, 4.49, 13.85], [-4.48, 6.73, 13.84], [-2.25, 6.73, 15.46], [-4.49, 4.47, 15.43], [-4.51, 6.7, 17.03], [-2.23, 4.47, 16.97], [-4.52, 4.31, 18.58], [-2.21, 6.81, 18.51], [-2.24, 8.97, 7.49], [-4.48, 11.21, 7.73], [-2.24, 11.21, 9.07], [-4.48, 8.97, 9.08], [-4.49, 11.21, 10.66], [-2.24, 8.97, 10.69], [-4.48, 8.97, 12.26], [-2.24, 11.21, 12.26], [-2.25, 8.97, 13.84], [-4.48, 11.21, 13.84], [-2.24, 11.21, 15.42], [-4.48, 8.97, 15.43], [-4.45, 11.24, 17.03], [-2.23, 8.97, 17.01], [-4.48, 8.97, 18.52], [-2.24, 11.21, 18.57], [-6.72, 4.48, 7.49], [-0.0, 2.24, 7.73], [-6.73, 6.72, 9.07], [-4.48, 13.45, 9.08], [-0.0, 2.24, 10.66], [-6.73, 4.48, 10.69], [0.0, 0.0, 12.26], [-6.73, 6.73, 12.26], [-6.72, 4.48, 13.82], [0.0, 2.24, 13.82], [-6.72, 6.73, 15.42], [0.01, 0.02, 15.43], [0.04, 2.27, 17.01], [-6.72, 4.48, 16.98], [0.04, 0.18, 18.58], [-6.72, 6.73, 18.57], [-6.72, 8.97, 7.49], [-0.0, 6.73, 7.73], [2.24, 6.72, 9.07], [0.0, 4.48, 9.08], [-0.0, 6.73, 10.66], [-6.73, 8.97, 10.69], [0.0, 4.48, 12.26], [2.24, 6.73, 12.26], [2.25, 4.49, 13.84], [0.0, 6.73, 13.83], [2.25, 6.73, 15.46], [0.01, 4.49, 15.44], [0.0, 6.73, 17.02], [2.24, 4.48, 17.01], [0.05, 4.48, 18.67], [2.22, 6.64, 18.51], [2.25, 8.97, 7.49], [-0.0, 11.21, 7.73], [-2.24, 2.24, 9.07], [0.0, 8.97, 9.08], [-0.0, 11.21, 10.66], [2.24, 8.97, 10.69], [0.0, 8.97, 12.26], [-2.24, 2.24, 12.26], [2.25, 8.96, 13.85], [-0.0, 11.21, 13.82], [-2.24, 2.24, 15.42], [-0.0, 8.96, 15.44], [-0.04, 11.19, 17.01], [2.24, 8.99, 16.97], [-0.05, 8.98, 18.66], [-2.24, 2.24, 18.45], [-4.0, 4.27, 30.46], [-0.44, 11.4, 30.48], [-6.69, 4.49, 30.97], [-5.59, 6.74, 29.49], [-5.6, 3.94, 28.3], [-7.81, 5.04, 28.32], [-3.35, 5.61, 28.23], [-5.59, 6.72, 27.1], [-3.93, 4.46, 25.85], [-0.54, 11.24, 25.85], [-6.72, 4.49, 25.85], [-5.63, 6.76, 24.59], [-5.63, 3.96, 23.31], [-7.8, 5.0, 23.31], [-3.36, 5.64, 23.54], [-5.63, 6.66, 22.18], [-4.0, 4.46, 21.26], [-0.46, 11.08, 20.59], [-6.72, 4.49, 20.59], [-4.6, 6.55, 19.9], [0.48, 2.03, 30.46], [4.05, 9.16, 30.48], [-2.21, 2.25, 30.97], [-1.1, 4.5, 29.49], [-1.12, 1.7, 28.3], [-3.33, 2.8, 28.32], [1.14, 3.37, 28.23], [-1.11, 4.48, 27.1], [0.55, 2.22, 25.85], [3.94, 9.0, 25.85], [-2.24, 2.25, 25.85], [-1.11, 4.46, 24.6], [-1.06, 1.6, 23.54], [-3.41, 2.88, 23.54], [1.09, 3.34, 23.3], [-1.11, 4.6, 22.17], [0.48, 2.37, 20.59], [4.01, 9.0, 21.26], [-2.23, 2.25, 21.23], [-2.11, 4.63, 19.91], [-1.76, 8.76, 30.46], [-2.68, 6.92, 30.48], [-4.45, 8.98, 30.97], [-3.34, 11.23, 29.49], [-3.36, 8.42, 28.3], [-5.57, 9.53, 28.32], [-1.1, 10.1, 28.23], [-3.35, 11.21, 27.1], [-1.69, 8.94, 25.85], [-2.78, 6.76, 25.85], [-4.48, 8.97, 25.85], [-3.3, 11.18, 24.6], [-3.26, 8.4, 23.54], [-5.7, 9.52, 23.54], [-1.07, 10.1, 23.3], [-3.31, 11.28, 22.17], [-1.78, 9.16, 20.71], [-2.7, 6.83, 21.25], [-4.48, 8.97, 21.25], [-4.36, 11.39, 19.9], [2.73, 6.51, 30.46], [1.8, 4.68, 30.48], [0.03, 6.74, 30.97], [1.14, 8.99, 29.49], [1.12, 6.18, 28.3], [-1.09, 7.29, 28.32], [3.38, 7.85, 28.23], [1.13, 8.97, 27.1], [2.79, 6.7, 25.85], [1.7, 4.51, 25.85], [0.0, 6.73, 25.85], [1.14, 8.99, 24.59], [1.1, 6.18, 23.28], [-1.08, 7.27, 23.28], [3.39, 7.8, 23.54], [1.14, 8.86, 22.18], [2.71, 6.63, 21.25], [1.79, 4.3, 20.72], [0.01, 6.73, 20.57], [2.12, 8.83, 19.91]], "largest_force_eV_per_A": 0.061}, "run_times": ["structure search with the learned potential PET-MAD and D3 (160 atoms): 423 s on 16 vCPUs (AMD EPYC).", "r²SCAN+rVV10 relaxation of a slab in our DFT code, 5 runs (80 to 160 atoms): 122 to 633 s each on 16 vCPUs (AMD EPYC, Intel Xeon).", "r²SCAN+rVV10 single point of a slab in our DFT code, 2 runs (160 atoms): 524 to 585 s each on 60 vCPUs (Intel Xeon).", "r²SCAN+rVV10 single point of a slab in our DFT code, 3 runs (80 atoms): 114 to 154 s each on 16 vCPUs (AMD EPYC)."]}